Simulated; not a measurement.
{"property": "XPS core-level shifts at a defect", "host": "zinc-blende GaAs", "formula": "GaAs", "space_group": "F-43m", "defect": "N on a site of As next to S on a site of As", "symbol": "N_As–S_As(+1)", "charge": 1, "series": ["Core-level shifts of N in zinc-blende GaAs", "Core-level shifts of S in zinc-blende GaAs", "Core-level shifts of the host's atoms around a guest on a site of As next to S on a site of As in zinc-blende GaAs"], "method": "Every value is calculated by DFT, and not measured, in the plane-wave PAW program VASP 6.6.1. The cell has 216 sites, on a lattice from r²SCAN in our DFT code, with one mean-value k-point, a cutoff of 410 eV, a finer grid for the density than usual and the PAW files As_GW, Ga_GW, N and S_GW. The Ga that gets a hole has Ga_d_GW instead, whose d shell is in the valence, both with the hole and without, but not in the relaxation or the table of atoms. The start is the lowest state of this charge in an earlier search of many sites, shapes and spins, in r²SCAN and HSE06. Its relaxation is in the meta-GGA r²SCAN, as a closed shell. That state's bonds, charges and core levels are used to choose at most three atoms, within 5.5 Å of the defect. On that structure, r²SCAN, the screened hybrid HSE06 and the GGA PBEsol give each one's binding energy as the difference of two total energies (ΔSCF), without and with a whole core hole. Its electron leaves the cell, the valence electrons relax, and the atoms and the other core electrons are held. The hole has no spin, and there is no spin–orbit coupling. Such an energy holds a constant of the PAW file, so only its shift is given, from a reference in the same supercell. Our own code aligns each cell with the perfect one by its far atoms' core levels, and takes out the potential of a charged defect's images, as Kumagai and Oba's point charges (Phys. Rev. B 89, 195205) in the crystal's calculated static permittivity. Bader charges are from critic2, with the smooth valence density summed in the whole density's basins, so they can differ from all-electron ones. The warm-ups start from neutral atoms' density, which in a charged cell draws a harmless warning from VASP's mixer (BRMIX).", "definitions": "A positive shift is to a higher binding energy. It's that between two peaks of one sample, with one Fermi level, in the limit of few defects. A defect that moves the Fermi level also moves all the peaks together, which isn't counted. A charged defect's own potential is counted, with no screening by free carriers or by a nearby defect of the other sign. The initial-state part is from the Kohn–Sham core level in the ground state, and the screening part is the rest, which is negative where the electrons screen the hole better than at the reference. The final state is the one that an SCF with a closed shell reached, and there are no satellites, widths or intensities. Few atoms lie beside a dilute defect, so a shift doesn't show that its peak could be seen. A small v is a vacancy.", "lab_check": "This method missed its lab check, whose mark was a mean miss of 25%. On 36 shifts of a host's atom with one or two known bonds changed, r²SCAN's mean miss was 0.63 eV, or 56% of the measured shifts' mean size (59% in HSE06 and 52% in PBEsol). Of the 34 that were measured at 0.3 eV or more, it gave 33 the right sign and 1 almost no shift, but it gave the smaller shift of Si–H in silicon the wrong sign. All are lines of O, C, Si, Ge or As, so no metal's line was checked, and none was measured at a lone defect in a bulk crystal. They are of the same bond at a surface, at an interface or in a film, where its strain, screening and charge differ. Our shift was too large in 13 of the 14 where our defect was charged (mostly O–H), and too small in 15 of the 22 where it was neutral. On 6 shifts between two forms of a guest, mostly in heavily doped or implanted samples, r²SCAN's mean miss was 2.55 eV (89%), with every sign right. Most of that miss is from two shifts in SiO₂ between forms of opposite charge, which it made about 2.5 times too large.", "known_error": "In our tests in r²SCAN, a cell about twice as large moved 35 shifts at 16 charged defects by a mean 0.02 eV (1.5% of their mean size) and at most 0.08, and 12 shifts at 6 neutral ones by a mean 0.04 eV (6%) and at most 0.15, at a deep defect in silicon. A cutoff of 600 eV with harder PAW files for the light elements moved 20 shifts by a mean 0.01 eV (0.7%). Like atoms' core levels in the perfect cells differ by up to 0.04 eV, and mostly by under 0.01, so a shift of under 0.1 eV means little. Searching 61 defects again, with three times the random moves, found a lower state at 7 of their 183 stable charges (4%).", "notes": ["With one k-point, atoms that should be alike beside a deep defect in silicon can differ in their places and shifts, and the most shifted of them is the one given. This host's narrow gap probably gives it the same error.", "In our tests on a few gas molecules, the frozen core of this PAW file for S made S 2p shifts about 6% larger than all-electron ΔSCF's in PySCF."], "lines": [{"line": "N 1s", "atom": "N1", "which": "the defect's own N", "neighbours_in_r²SCAN": "4 Ga at 2.03 to 2.10 Å", "Bader_charge_in_r²SCAN_e": -1.34, "against": "the line of N_As(0) in the same crystal", "shift_eV": {"r²SCAN": 0.29, "HSE06": 0.3, "PBEsol": 0.27}, "agreement_between_methods": "The three methods agree on the sign. They span 0.03 eV, or 10% of their mean size.", "parts_in_r²SCAN_eV": {"initial_state": 0.29, "screening": 0.0}, "alignment_and_images_included_in_r²SCAN_eV": 0.17, "reference_sites_in_r²SCAN": [{"neighbours": "4 Ga at 2.07 Å", "Bader_charge_e": -1.34}]}, {"line": "S 2p", "atom": "S2", "which": "the defect's own S", "neighbours_in_r²SCAN": "4 Ga at 2.46 to 2.62 Å", "Bader_charge_in_r²SCAN_e": -0.88, "against": "the line of S_As(+1) in the same crystal", "shift_eV": {"r²SCAN": -0.12, "HSE06": -0.12, "PBEsol": -0.11}, "agreement_between_methods": "The three methods agree on the sign. They span 0.01 eV, or 9% of their mean size.", "parts_in_r²SCAN_eV": {"initial_state": -0.1, "screening": -0.02}, "alignment_and_images_included_in_r²SCAN_eV": -0.04, "reference_sites_in_r²SCAN": [{"neighbours": "4 Ga at 2.48 to 2.49 Å", "Bader_charge_e": -0.87}]}, {"line": "Ga 2p", "atom": "Ga3", "which": "the Ga whose bonds the defect changes most, or one of several such, which is on or near a site of its own, 2.0 Å from the nearest part of the defect", "neighbours_in_r²SCAN": "1 N at 2.03 Å, 2 As at 2.48 Å and 1 S at 2.62 Å", "Bader_charge_in_r²SCAN_e": 0.95, "against": "the line of Ga in the perfect crystal", "shift_eV": {"r²SCAN": 0.92, "HSE06": 0.97, "PBEsol": 0.82}, "agreement_between_methods": "The three methods agree on the sign. They span 0.15 eV, or 17% of their mean size.", "parts_in_r²SCAN_eV": {"initial_state": 0.73, "screening": 0.19}, "alignment_and_images_included_in_r²SCAN_eV": 0.13, "reference_sites_in_r²SCAN": [{"neighbours": "4 As at 2.45 Å", "Bader_charge_e": 0.67}]}], "structure_in_r²SCAN": {"shape": "One N lies on a 4-fold site of As, with 4 Ga at 2.03 to 2.10 Å. One S lies on a 4-fold site of As, with 4 Ga at 2.46 to 2.62 Å. Those two atoms are 3.91 Å apart.", "largest_force_eV_per_Å": 0.03, "triplet_above_the_closed_shell_at_this_structure_and_k_point_eV": 1.36, "references": {"N_As(0)": "One N lies on a 4-fold site of As, with 4 Ga at 2.07 Å.", "S_As(+1)": "One S lies on a 4-fold site of As, with 4 Ga at 2.48 to 2.49 Å."}, "primitive_cell_Å": ["2.8340 -2.8341 0.0000", "-2.8340 0.0000 -2.8340", "2.8340 2.8341 0.0000"], "supercell_matrix": [[3, 6, 3], [3, 0, 3], [3, 0, -3]], "nearest_image_Å": 17}, "run_times": ["r²SCAN relaxation in VASP, with core levels and a triplet's single point, 3 runs (216 atoms): 1,499 to 2,303 s each on 16 vCPUs (AMD EPYC).", "r²SCAN relaxation of the perfect cell in VASP, with core levels (216 atoms): 655 s on 16 vCPUs (AMD EPYC).", "r²SCAN single point in VASP, and its Bader charges in critic2, 4 runs (216 atoms): 976 to 1,267 s each on 16 vCPUs (AMD EPYC, Intel Xeon).", "r²SCAN single points without a core hole and with each, in VASP, from a semilocal warm-up, 6 runs (216 atoms): 730 to 2,356 s each on 16 vCPUs (AMD EPYC, Intel Xeon).", "HSE06 single point without a core hole, in VASP, from a semilocal warm-up, 6 runs (216 atoms): 1,531 to 3,233 s each on 16 vCPUs (AMD EPYC, Intel Xeon).", "HSE06 single point with a core hole, in VASP, from a semilocal warm-up, 7 runs (216 atoms): 1,613 to 3,337 s each on 16 vCPUs (AMD EPYC, Intel Xeon).", "PBEsol single points without a core hole and with each, in VASP, from a semilocal warm-up, 6 runs (216 atoms): 564 to 935 s each on 16 vCPUs (AMD EPYC, Intel Xeon).", "PBEsol single point without a core hole, in VASP, from a semilocal warm-up (216 atoms): 140 s on 16 vCPUs (Intel Xeon)."]}